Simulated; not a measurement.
{"formula": "BaSrOTe", "space_group": "Cmcm", "property": "electric field gradients and quadrupole couplings", "method": {"name": "r²SCAN+rVV10", "program": "dft", "known_error": "In our tests on 74 crystals, 83 quadrupole couplings of various elements lay typically 10% from the measured ones, and within 25% four times in five, though small ones can be far off."}, "notes": ["The gradients are for atoms at rest. Vzz is the tensor's principal value of largest size. A coupling is the size of eQVzz/h, for the isotope's tabulated quadrupole moment Q (Stone, IAEA, INDC(NDS)-0833, 2021).", "Spin–orbit coupling is left out, which can move the gradients at and beside Te. In our tests it moved some heavy elements' by next to nothing, and Bi's in Bi₂Se₃ by over half.", "The remaining notes are on the crystal's structure and ground state.", "The gap in r²SCAN+rVV10 is typically 20 to 30% too narrow, by our tests."], "caution": "Some of these results are doubtful; see the notes after them.", "values": {"sites": {"Ba": {"Vzz_1e21_V_per_m2": -23.4, "asymmetry": 0.57, "isotope": "137Ba", "quadrupole_coupling_size_MHz": 134, "highest_NQR_line_MHz": 70.4}, "Sr": {"Vzz_1e21_V_per_m2": -18.7, "asymmetry": 0.12, "isotope": "87Sr", "quadrupole_coupling_size_MHz": 138, "highest_NQR_line_MHz": 23.0}, "O": {"Vzz_1e21_V_per_m2": -0.74, "asymmetry": 0.53, "Vzz_axis": "along b", "isotope": "17O", "quadrupole_coupling_size_MHz": 0.457, "highest_NQR_line_MHz": 0.131}, "Te": {"Vzz_1e21_V_per_m2": 6.69, "asymmetry": 0.99}}}, "structure": {"cell": {"a": 4.481, "b": 14.942, "c": 7.255}, "sites": [["Ba", "4c", 0, 0.3135, 0.25], ["Sr", "4a", 0, 0, 0], ["O", "4c", 0, 0.894, 0.25], ["Te", "4c", 0, 0.6205, 0.25]], "relaxed_in": "r²SCAN+rVV10", "starting_structure": "a calculated one from the Open Quantum Materials Database"}, "ground_state": {"method": "r²SCAN+rVV10", "program": "dft", "energy_above_hull_meV_per_atom": 96, "magnetic_order": "none"}, "notes_on_the_results": {"notes": ["By Löwdin's projections, O's p orbital along the axis of Vzz holds 1.68 electrons, and the two across it 1.66 each on average. These counts move charge from anions to cations, so they compare only between sites with like neighbours, and to about 0.03 electron. In our tests an imbalance of under 0.2 electron followed the gradient poorly.", "Where the asymmetry is near 1, Vzz's sign and axis say little."]}, "run_times": {"this_property": ["r²SCAN+rVV10 single point with electric field gradients (8 atoms, 160 k-points): 16 s on 4 vCPUs (AMD EPYC).", "r²SCAN+rVV10 single point (8 atoms, 160 k-points): 20 s on 4 vCPUs (AMD EPYC).", "Together these used 2.4 vCPU-minutes."]}}